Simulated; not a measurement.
{"formula": "TaPd2Au6", "space_group": "C2/m", "property": "Mössbauer parameters", "of": {"nucleus": "197Au"}, "method": {"name": "r²SCAN", "program": "dft", "known_error": "Those of linear gold(I) were 11 to 38% too small, and those of square-planar gold(III) up to 1.9 mm/s off, most of all where the measured one is near zero."}, "notes": ["Spin–orbit coupling is left out, which can move the gradients at and beside Ta and Au. In our tests it moved some heavy elements' by next to nothing, and Bi's in Bi₂Se₃ by over half."], "values": {"sites": {"Au1": {"isomer_shift_mm_per_s": null, "quadrupole_splitting_mm_per_s": 0.68, "Vzz_1e21_V_per_m2": 6.19, "asymmetry": 0.42, "Vzz_axis": "along its bonds to Au and Ta"}, "Au2": {"isomer_shift_mm_per_s": null, "quadrupole_splitting_mm_per_s": 0.5, "Vzz_1e21_V_per_m2": 4.39, "asymmetry": 0.67, "Vzz_axis": "along its bonds to Pd and Ta"}, "Au3": {"isomer_shift_mm_per_s": null, "quadrupole_splitting_mm_per_s": -1.1, "Vzz_1e21_V_per_m2": -9.41, "asymmetry": 0.8, "Vzz_axis": "at 41° to its shortest bond (to Pd)"}}}, "structure": {"cell": {"a": 12.548, "b": 3.942, "c": 6.484, "beta": 108.92}, "sites": [["Ta", "2a", 0, 0, 0], ["Pd", "4i", 0.4501, 0, 0.6792], ["Au", "4i", 0.1089, 0, 0.6738], ["Au", "4i", 0.2176, 0, 0.3354], ["Au", "4i", 0.3387, 0, 0.9929]], "relaxed_in": "r²SCAN", "starting_structure": "a calculated one from the Alexandria database"}, "ground_state": {"method": "r²SCAN", "program": "dft", "energy_above_hull_meV_per_atom": 53, "magnetic_order": "none"}, "notes_on_the_results": {"notes": ["The parameters are for atoms at rest. Velocities are for the γ ray of 77.3 keV. The splitting has the sign of eQVzz, for the ground level's tabulated quadrupole moment Q of +547 mb (Stone, IAEA, INDC(NDS)-0833, 2021). A site's number counts its element's sites in the structure's order.", "At Au1 the isomer shift comes out as +0.64 mm/s.", "At Au2 the isomer shift comes out as +0.62 mm/s.", "At Au3 the isomer shift comes out as +1.59 mm/s.", "By Löwdin's projections in the DFT code, Au1's d orbitals hold 9.71 electrons, and dxy + dx²−y² − (dxz + dyz)/2 − dz² is +0.06, with z along the axis of Vzz; Au2's d orbitals hold 9.71 electrons, and dxy + dx²−y² − (dxz + dyz)/2 − dz² is +0.05, with z along the axis of Vzz; Au3's d orbitals hold 9.65 electrons, and dxy + dx²−y² − (dxz + dyz)/2 − dz² is −0.06, with z along the axis of Vzz. These counts move charge from anions to cations, so they compare only between sites with like neighbours, and to about 0.03 electron. A positive imbalance makes Vzz more positive, but uneven p orbitals, which aren't counted, often outweigh it.", "The isomer shift is against a source in Pt, from the density at the nucleus by a straight line that is fitted to the measured shifts of 12 sites. It misses those by nearly a fifth of their range, so the shift isn't given as a value."]}, "run_times": {"this_property": ["r²SCAN single point with electric field gradients (9 atoms, 3,087 k-points): 2.5 min on 16 vCPUs (Intel Xeon).", "r²SCAN single point with electric field gradients on a coarser k-mesh as a check (9 atoms, 1,280 k-points): 2.3 min on 4 vCPUs (Intel Xeon).", "r²SCAN single point (9 atoms, 640 k-points): 18 s on 16 vCPUs (AMD EPYC).", "Together these used 54 vCPU-minutes."]}}